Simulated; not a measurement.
{"formula": "C17H19NO2", "space_group": "Cc", "property": "orbital make-up of the electronic states", "method": {"name": "r²SCAN+rVV10, with Löwdin's projections of the states", "program": "our DFT code", "known_error": "In our tests on 61 crystals, our DFT code and VASP agreed within 0.05 eV on a centre and 1 point on a share nine times in ten, but another choice of orbitals often changes a share by 10 to 60% of itself, and typically moves a centre by 0.1 eV, or by 0.3 for an early metal's d and 0.7 for a metal's p."}, "notes": ["Our DFT code projects the states on free atoms' orbitals, made orthogonal by Löwdin's method, and our own script averages over energy, so counts and shares are approximate.", "A shell's centre is the mean energy of the middle 80% of its filled states, over all its element's atoms, and its marks are the means around their 10% and 90% points. Its count includes its share of the bonds, so a formally empty shell has one too.", "Energies are from the valence-band top, and states are counted down to −12 eV. A shell may have gaps between its marks, so its centre is a mean and needn't be a level. Weight in a distant band can pull a mark far out, and the centre too.", "The shares of the highest filled and the lowest empty state are means over any states that are degenerate with them. Those within 0.3 eV can differ, since a flatter band nearby can outweigh that state.", "The rest of the states lies in shells that aren't named, such as most elements' outer s, or in no orbital, as between the atoms.", "The remaining notes are on the crystal's structure and ground state.", "In a crystal of molecules, the gap in r²SCAN+rVV10 was typically 35 to 45% narrower than by G₀W₀ in our tests."], "caution": "Some of these results are doubtful; see the notes after them.", "structure": {"cell": {"a": 17.458, "b": 9.089, "c": 11.357, "beta": 130.11}, "sites": [["C", "4a", 0, 0.004, 0], ["C", "4a", 0.0168, 0.4106, 0.8119], ["C", "4a", 0.068, 0.1363, 0.4169], ["C", "4a", 0.1031, 0.0484, 0.1445], ["C", "4a", 0.173, 0.0953, 0.5581], ["C", "4a", 0.2317, 0.3479, 0.2638], ["C", "4a", 0.233, 0.4653, 0.3434], ["C", "4a", 0.2779, 0.0832, 0.2576], ["C", "4a", 0.2823, 0.2175, 0.3408], ["C", "4a", 0.2848, 0.4537, 0.5009], ["C", "4a", 0.3164, 0.1712, 0.0869], ["C", "4a", 0.3371, 0.2093, 0.4992], ["C", "4a", 0.3376, 0.3261, 0.5788], ["C", "4a", 0.3478, 0.1027, 0.2227], ["C", "4a", 0.3859, 0.2024, 0.0674], ["C", "4a", 0.4477, 0.0604, 0.3322], ["C", "4a", 0.4857, 0.163, 0.18], ["H", "4a", 0.0384, 0.3099, 0.663], ["H", "4a", 0.0401, 0.0572, 0.3236], ["H", "4a", 0.0671, 0.2463, 0.3772], ["H", "4a", 0.0941, 0.4448, 0.8974], ["H", "4a", 0.0989, 0.1578, 0.1795], ["H", "4a", 0.1289, 0.0296, 0.738], ["H", "4a", 0.1802, 0.1657, 1.0012], ["H", "4a", 0.1886, 0.3557, 0.1404], ["H", "4a", 0.2023, 0.1794, 0.6482], ["H", "4a", 0.1928, 0.4342, 0.7832], ["H", "4a", 0.2218, 0.0933, 0.5296], ["H", "4a", 0.2841, 0.4557, 0.062], ["H", "4a", 0.3059, -0.01, 0.3378], ["H", "4a", 0.3608, 0.2578, 0.9633], ["H", "4a", 0.3773, 0.1088, 0.5602], ["H", "4a", 0.3774, 0.3163, 0.701], ["H", "4a", 0.448, 0.5013, 0.5224], ["H", "4a", 0.4713, 0.0045, 0.4355], ["H", "4a", 0.4718, 0.4151, 0.4079], ["O", "4a", 0.0019, 0.1384, 0.4494], ["O", "4a", 0.2193, 0.2086, 0.9726], ["N", "4a", 0.1743, 0.05, 0.1161]], "relaxed_in": "r²SCAN+rVV10", "starting_structure": "a measured one from the Crystallography Open Database"}, "values": {"filled_shells": {"C 2p": {"electrons_per_atom": 2.8, "centre_eV": -4.87, "lower_mark_eV": -9.3, "upper_mark_eV": -1.1}, "H 1s": {"electrons_per_atom": 0.7, "centre_eV": -5.61, "lower_mark_eV": -10.1, "upper_mark_eV": -2.5}, "O 2p": {"electrons_per_atom": 4.6, "centre_eV": -4.25, "lower_mark_eV": -8.9, "upper_mark_eV": -0.7}, "N 2p": {"electrons_per_atom": 3.5, "centre_eV": -4.35, "lower_mark_eV": -9.8, "upper_mark_eV": -0.5}}, "shares_within_0.3_eV_of_the_valence_band_top_percent": {"C 2p": 75, "O 2p": 23, "N 2p": 1, "H 1s": 1, "the rest": 1}, "shares_within_0.3_eV_of_the_conduction_band_bottom_percent": {"C 2p": 88, "H 1s": 2, "N 2p": 1, "O 2p": 1, "the rest": 8}, "shares_of_the_highest_filled_state_percent": {"C 2p": 75, "O 2p": 23, "the rest": 1}, "shares_of_the_lowest_empty_state_percent": {"C 2p": 87, "H 1s": 3, "N 2p": 1, "the rest": 9}}, "ground_state": {"method": "r²SCAN+rVV10", "program": "our DFT code", "energy_above_hull_meV_per_atom": 175, "magnetic_order": "none"}, "notes_on_the_results": {"notes": ["What a shell has below the lowest energy that is counted, as in the 2s bands of N, O and F, is left out, so its count can be short. That limit may run through a band here, so the marks and centres of H 1s may depend on it.", "The remaining notes are on the crystal's structure and ground state.", "Its volume ends 5% smaller than in the measured structure from which it began. The calculation leaves out thermal and zero-point expansion."]}, "run_times": {"this_property": ["Our DFT code, r²SCAN+rVV10 single point with density of states (78 atoms, 4×4×4 k-mesh, 8×8×8 k-mesh for the density of states): 3.5 min on 16 vCPUs (AMD EPYC)."]}}